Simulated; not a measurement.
{"formula": "Li10PbSi2O10", "space_group": "C2/m", "property": "large polarons", "method": {"name": "r²SCAN, by Fröhlich's model and Feynman's solution of it, from the band masses, the Born charges and the vibrations at Γ", "program": "dft", "known_error": "In our tests on six simple semiconductors and halides, the electrons' coupling lay within 20% of the value that follows from measurements in five (listed by Devreese, arXiv:cond-mat/0004497) and was half of it in CuCl (whose measured phonon we took from memory), and holes, edges of d or f bands and compounds of Pb, Bi or Po weren't tested."}, "notes": ["Spin–orbit coupling is left out. Where an edge is made of the levels of Pb, other than s levels, it can change that carrier's mass severalfold, and the other values change with the mass.", "Masses are in electron masses, at the polar phonons' energy from each band edge, and α is the Fröhlich coupling. The model leaves out short-range forces, which can trap a carrier whatever its α.", "Here k is in the reciprocal vectors of the cell that is given.", "The remaining notes are on the crystal's structure and ground state.", "The gap in r²SCAN is typically 20 to 30% too narrow, by our tests.", "With spin–orbit coupling a gap in r²SCAN is usually too narrow, so it needn't be nearer the real one than the gap without."], "caution": "Some of these results are doubtful; see the notes after them.", "structure": {"cell": {"a": 29.727, "b": 6.039, "c": 5.116, "beta": 99.46}, "sites": [["Li", "4i", 0.0078, 0, 0.7602], ["Li", "4i", 0.1761, 0, 0.4298], ["Li", "4i", 0.2298, 0, 0.1358], ["Li", "4i", 0.368, 0, 0.5137], ["Li", "8j", 0.0641, 0.214, 0.2298], ["Li", "8j", 0.1318, 0.2801, 0.0376], ["Li", "8j", 0.1949, 0.2586, 0.793], ["Pb", "4i", 0.461, 0, 0.2118], ["Si", "4i", 0.1005, 0, 0.6956], ["Si", "4i", 0.2807, 0, 0.6882], ["O", "4g", 0, 0.2501, 0], ["O", "4i", 0.0506, 0, 0.5031], ["O", "4i", 0.0946, 0, 0.01], ["O", "4i", 0.2277, 0, 0.739], ["O", "4i", 0.2856, 0, 0.3762], ["O", "4i", 0.4082, 0, 0.8566], ["O", "8j", 0.1298, 0.2186, 0.6437], ["O", "8j", 0.1937, 0.2741, 0.1756]], "relaxed_in": "r²SCAN", "starting_structure": "a calculated one from the Materials Project"}, "values": {"electron_frohlich_coupling": 5.34, "electron_polaron_binding_meV": 353, "electron_polaron_mass_m_e": null, "hole_frohlich_coupling": null, "hole_polaron_binding_meV": null, "hole_polaron_mass_m_e": null, "mean_longitudinal_polar_phonon_meV": 59}, "ground_state": {"method": "r²SCAN", "program": "dft", "energy_above_hull_meV_per_atom": 2, "magnetic_order": "none"}, "notes_on_the_results": {"notes": ["ε∞ is 3.05 and ε₀ is 11.4, and 1/ε∞ − 1/ε₀, as a mean over directions, is 0.239. The longitudinal polar modes that screen most lie between 13 and 122 meV. One mean stands for them only roughly.", "Electrons, at the zone-boundary point k = (0.5, 0.5, 0): the conductivity mass is 1.3, and α uses ⟨√m⟩² = 2.0. Summed over the polar modes, α is 5.34, and with a mean phonon of 61 meV the length √(ħ/2mω) is 5.6 Å. The polaron is bound by 353 meV, and its mass is 24. With the band's anisotropy, the coupling is taken to add to the polaron's mass as α = 7.27 would in a round band. By direction and band, the masses run from about 0.91 to 41 or more, so one mass stands for them only roughly. The polaron's mass counts as no value, since at so strong a coupling it rises steeply with any error in α, and the carrier may trap itself.", "Holes, at the zone-boundary point k = (0.5, 0.5, 0): their bands are flat in some direction, so they have no mass, and the model doesn't apply.", "The lowest vibration at Γ, at 35 cm⁻¹, is too near zero to tell whether the crystal would distort."]}, "run_times": {"this_property": ["r²SCAN DFPT Γ-point phonons, permittivity and Born charges with their ground state (46 atoms, 25 k-points, further k-points of its own for the field's response): 2.3 min on 16 vCPUs (Intel Xeon).", "r²SCAN single point with band energies (46 atoms, 25 k-points, bands at 189 k-points): 80 s on 16 vCPUs (Intel Xeon).", "Together these used 58 vCPU-minutes."]}}